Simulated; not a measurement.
{"formula": "MnPuI6", "space_group": "P-31m", "property": "relaxed structure and formation energy", "method": {"name": "r²SCAN+U+rVV10 (U = 1.7 eV on Mn)", "program": "dft", "known_error": "On oxides and halides with a U in our tests, it missed measured formation enthalpies by 0.03 eV per atom and volumes by 2% on average."}, "notes": ["A learned potential took the relaxation's first steps, and DFT finished it. No distortion of lower symmetry was looked for, except any that an order of spins or orbitals brings, so the crystal may be unstable against one.", "The values with spin–orbit coupling rest on a further run, with no atom moved and the spins started along c. All the others leave it out. With Pa to Cm we haven't tested the coupling's effect on the formation energy against measurement, and it can differ much between functionals and between programs.", "The hull is built from a list of measured and predicted phases of these elements, in the same method. Most of those were relaxed by a learned potential and then loosely by DFT, which in a few left the potential's cell as it was.", "The energies of the metals with a U, and of O₂, F₂ and Cl₂, each have a shift that is fitted to measured formation enthalpies.", "The density takes Pu's mass number as 244.", "Our list of phases has no other structure of this formula, so none was compared.", "A partly filled 5f shell has several states in r²SCAN, and a calculation can end in one that is up to 0.1 eV per atom above the lowest, with another gap and another ranking of the magnetic orders.", "The moments on plutonium are the spins alone, without the orbital moment, which opposes the spin and is usually as large or larger. The real moments on plutonium, and their order, may be quite different, or they may vanish. With five 5f electrons plutonium's real moment is about 1 μB at most, and with six it is zero, so a larger spin here doesn't mean a larger real moment.", "Plutonium has no stable isotope, so this crystal is radioactive.", "Its gap is called direct or indirect in the zone of the magnetic cell, which is twice as large as the crystal's primitive cell and folds its bands. r²SCAN puts the filled 5f levels of plutonium too high and the empty ones too low, so the real gap may be much wider than r²SCAN's, as it was by 1.5 to 2 eV in our tests of three dioxides.", "r²SCAN+U+rVV10 can choose the wrong magnetic order, or give one to a crystal that really has none."], "caution": "Some of these results are doubtful; see the notes after them.", "values": {"formation_energy_eV_per_atom": -0.985, "energy_above_hull_meV_per_atom": 40, "band_gap_eV": 0.41, "gap_is_direct": false, "least_direct_gap_eV": 0.48, "density_g_per_cm3": 5.45, "volume_Å3_per_atom": 40.4, "magnetic_order": "antiferromagnetic", "kind_of_order_is_decided_in_this_method": false, "net_moment_μB_per_formula_unit": 0.0, "formation_energy_with_spin_orbit_eV_per_atom": -0.988, "band_gap_with_spin_orbit_eV": 0.53, "dimensions_of_bonding": 1, "is_polar": false, "nearest_neighbours_Å": {"Mn–I": 2.91, "Pu–I": 3.0}, "neighbours": {"Mn": "6 I at 2.91 Å [MnI₆ octahedron]", "Pu": "6 I at 3.00 Å [PuI₆ octahedron, angles 85 to 95°]", "I": "1 Mn at 2.91 Å and 1 Pu at 3.00 Å"}, "shortest_distances_of_other_pairs_Å": {"Mn–Pu": 3.6}, "lowest_mixture_of_other_formulas": [{"formula": "PuI3", "space_group": "Cmcm", "share_of_atoms": 0.5, "formation_energy_eV_per_atom": -1.414, "structure_is_from": "the Materials Project"}, {"formula": "MnI2", "space_group": "P-3m1", "share_of_atoms": 0.375, "formation_energy_eV_per_atom": -0.848, "structure_is_from": "the Materials Project"}, {"formula": "I2", "share_of_atoms": 0.125}], "energy_above_that_mixture_meV_per_atom": 40}, "structure": {"cell": {"a": 7.2, "c": 7.199}, "sites": [["Mn", "1a", 0, 0, 0], ["Pu", "1b", 0, 0, 0.5], ["I", "6k", 0.325, 0, 0.2398]], "relaxed_in": "r²SCAN+U+rVV10 (U = 1.7 eV on Mn)", "before_relaxation": {"source": "a calculated one from the Alexandria database", "space_group": "C2/m", "cell": {"a": 9.275, "b": 12.954, "c": 7.237, "beta": 107.13}, "sites": [["Mn", "2a", 0, 0, 0], ["Pu", "2c", 0, 0, 0.5], ["I", "4i", 0.2626, 0, 0.8666], ["I", "8j", 0.1304, 0.1553, 0.2799]]}}, "notes_on_the_results": {"notes": ["The crystal's relaxation moved far from the starting structure.", "The crystal's relaxation began in space group C2/m with 8 atoms in the primitive cell, and ended within 0.03 Å of the higher symmetry of space group P-31m.", "Through its 6 I, Mn shares faces with 2 Pu. Through its 6 I, Pu shares faces with 2 Mn.", "The strongest bonds, judged by their lengths, form chains, and the shortest contact between those is I–I at 4.21 Å.", "The formation energy is relative to Mn's fitted energy, distorted δ-Pu (not its usual form, antiferromagnetic in r²SCAN+rVV10, unlike the real metal) and solid I₂.", "The magnetic order is undecided, since the lowest states are too close to rank with confidence.", "Occupations of the d shells' natural orbitals, out of 1 for each spin, with U = 1.7 eV on Mn: Mn, majority 1.00 × 2, 0.99 × 3 and minority 0.12 × 2, 0.03, 0.02 × 2.", "The electrons with a U may settle in several states, and this is the lowest that a search found in this cell.", "Spin–orbit coupling changes the gap by at most a third, and on average narrows the direct gaps by under a third of the least one, so the bands are taken not to be inverted by it. Its band edges weren't searched for again with spin–orbit coupling, so its gap with that may be too wide."]}, "run_times": {"relaxation_and_ground_state": ["The learned potential PET-OMat, first guess at the structure, which DFT may not use (8 atoms): 11 s on 4 vCPUs (AMD EPYC).", "r²SCAN+U+rVV10 single point, 10 runs (spin-polarised): from 64 s (8 atoms, 36 k-points, light settings) to 3.3 min (16 atoms, 8 k-points, light settings) on 4 vCPUs (Intel Xeon), summing to 21 min.", "r²SCAN+U+rVV10 single point, 11 runs (spin-polarised): from 21 s (8 atoms, 4×4×4 k-mesh, light settings) to 27 min (32 atoms, 12 k-points, light settings) on 16 vCPUs, summing to 37 min.", "r²SCAN+U+rVV10 search for the lowest filling of the orbitals, 2 runs (spin-polarised, light settings): 69 s (16 atoms, 4 k-points) and 2.0 min (8 atoms, 8 k-points) on 4 vCPUs (Intel Xeon).", "r²SCAN+U+rVV10 relaxation, 7 runs (spin-polarised): from 44 s (8 atoms, 120 k-points, 2 steps) to 7.3 min (16 atoms, 32 k-points, 10 steps) on 16 vCPUs, summing to 23 min.", "r²SCAN+U+rVV10 single point with band energies, 4 runs (16 atoms, spin-polarised): from 61 s (18 k-points, bands at 15 k-points) to 3.4 min (80 k-points, bands at 30 k-points) on 16 vCPUs, summing to 9.1 min.", "r²SCAN+U+rVV10+SOC single point with band energies (16 atoms, 18 k-points, bands at 15 k-points): 5.3 min on 16 vCPUs (AMD EPYC).", "Together these used 21 vCPU-hours."]}}